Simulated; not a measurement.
{"formula": "Y3Ir3Ga", "space_group": "Cmcm", "property": "Mössbauer parameters", "of": {"nucleus": "193Ir"}, "method": {"name": "r²SCAN", "program": "dft", "known_error": "These runs use's own PAW data, which differ from the ground state's."}, "notes": ["Spin–orbit coupling is left out, which can move the gradients at and beside Ir. In our tests it moved some heavy elements' by next to nothing, and Bi's in Bi₂Se₃ by over half.", "Where the asymmetry is near 1, the signs and Vzz's axis say little."], "values": {"sites": {"Ir1": {"isomer_shift_mm_per_s": 1.94, "quadrupole_splitting_mm_per_s": -4.89, "Vzz_1e21_V_per_m2": -30.8, "asymmetry": 0.41, "Vzz_axis": "along c"}, "Ir2": {"isomer_shift_mm_per_s": 1.24, "quadrupole_splitting_mm_per_s": -4.94, "Vzz_1e21_V_per_m2": -29.0, "asymmetry": 0.82, "Vzz_axis": "towards a neighbouring Ir"}}, "mean_isomer_shift_mm_per_s": 1.47}, "structure": {"cell": {"a": 4.114, "b": 10.236, "c": 13.711}, "sites": [["Y", "4c", 0, 0.0146, 0.25], ["Y", "8f", 0, 0.2956, 0.1059], ["Ir", "4c", 0, 0.7304, 0.25], ["Ir", "8f", 0, 0.4139, 0.5884], ["Ga", "4a", 0, 0, 0]], "relaxed_in": "r²SCAN", "starting_structure": "a calculated one from the Alexandria database"}, "ground_state": {"method": "r²SCAN", "program": "dft", "energy_above_hull_meV_per_atom": 8, "magnetic_order": "none"}, "notes_on_the_results": {"notes": ["The parameters are for atoms at rest. Velocities are for the γ ray of 73 keV. The splitting has the sign of eQVzz, for the ground level's tabulated quadrupole moment Q of +751 mb (Stone, IAEA, INDC(NDS)-0833, 2021). A site's number counts its element's sites in the structure's order.", "By Löwdin's projections in the DFT code, Ir1's d orbitals hold 8.12 electrons, and dxy + dx²−y² − (dxz + dyz)/2 − dz² is +0.13, with z along the axis of Vzz; Ir2's d orbitals hold 8.17 electrons, and dxy + dx²−y² − (dxz + dyz)/2 − dz² is +0.13, with z along the axis of Vzz. These counts move charge from anions to cations, so they compare only between sites with like neighbours, and to about 0.03 electron. A positive imbalance makes Vzz more positive, but uneven p orbitals, which aren't counted, often outweigh it.", "The isomer shift is against Ir metal, from the density at the nucleus by a straight line that is fitted to the measured shifts of 7 sites. So few sites make the known error itself unsure, and five of them are complex ions, which we calculated in salts of our own choice."]}, "run_times": {"this_property": ["r²SCAN single point with electric field gradients (14 atoms, 768 k-points): 3.2 min on 4 vCPUs (Intel Xeon).", "r²SCAN single point with electric field gradients on a coarser k-mesh as a check (14 atoms, 324 k-points): 56 s on 4 vCPUs (Intel Xeon).", "r²SCAN single point (14 atoms, 324 k-points): 19 s on 16 vCPUs (AMD EPYC).", "Together these used 21 vCPU-minutes."]}}